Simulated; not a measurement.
{"formula": "Na2SrZn2O4", "space_group": "C2/m", "property": "effective masses", "method": {"name": "r²SCAN without spin–orbit coupling or phonons, as the bare bands' conductivity masses, averaged over each edge's carriers at 300 K", "program": "The DFT code and BoltzTraP2 26.3.1", "known_error": "We have no test on bands as narrow as its holes', whose masses depend strongly on the functional, and whose real carriers often hop as small polarons, while in our tests the electrons' masses of 12 semiconductors were 8% off HSE06's."}, "notes": ["A carrier's mass is the harmonic mean over directions.", "The distance to the next band is the least at one k-point, among the states within 0.1 eV of the edge.", "Coordinates of k are in the reciprocal axes of the conventional cell.", "The remaining notes are on the crystal's structure and ground state.", "The gap of an oxide of Zn, Cd, In or tetravalent Sn in r²SCAN is often half the real one."], "values": {"electron_mass_mₑ": 0.41, "electron_masses_by_direction_mₑ": {"at 21° from the normal to the ab plane": 0.32, "at 2° from [10−1]": 0.47, "along b": 0.48}, "electron_density_of_states_mass_mₑ": 0.41, "effective_density_of_conduction_states_at_300_K_per_cm3": 6.5e+18, "conduction_bottom_at": "Γ", "distance_to_the_next_conduction_band_eV": 3.26, "hole_mass_mₑ": 3.2, "hole_masses_by_direction_mₑ": {"at 15° from a": 2.1, "along b": 3.9, "at 15° from the normal to the ab plane": 4.5}, "hole_density_of_states_mass_mₑ": 4.7, "effective_density_of_valence_states_at_300_K_per_cm3": 2.6e+20, "valence_top_at": "near k = (0, 0.17, 0)", "distance_to_the_next_valence_band_eV": 0.07}, "structure": {"cell": {"a": 11.215, "b": 3.436, "c": 8.399, "beta": 126.31}, "sites": [["Na", "4i", 0.1781, 0, 0.7886], ["Sr", "2a", 0, 0, 0], ["Zn", "4i", 0.3694, 0, 0.6229], ["O", "4i", 0.2316, 0, 0.3412], ["O", "4i", 0.4336, 0, 0.149]], "relaxed_in": "r²SCAN", "starting_structure": "a calculated one from the Alexandria database"}, "ground_state": {"method": "r²SCAN", "program": "dft", "energy_above_hull_meV_per_atom": 47, "magnetic_order": "none"}, "run_times": {"this_property": ["r²SCAN single point with band energies (9 atoms, 81 k-points, bands at 128 k-points): 12 s on 4 vCPUs (Intel Xeon).", "r²SCAN single point with band energies, 4 runs (9 atoms, 81 k-points): from 4 s (bands at 225 k-points) to 8 s (bands at 320 k-points) on 16 vCPUs (Intel Xeon), summing to 26 s.", "BoltzTraP2, band interpolation and Boltzmann transport (9 atoms, 4 bands, 603 irreducible k-points): 10 s on 4 vCPUs (AMD EPYC).", "Together these used 8.4 vCPU-minutes."]}}